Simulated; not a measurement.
{"formula": "V5As4", "space_group": "I4/m", "property": "magnetic moments under pressure", "method": {"name": "r²SCAN, from cells of slightly less and more volume with the shape and atoms relaxed, at 0 K", "program": "dft", "known_error": "In our tests of r²SCAN on three strongly magnetic metals, the net moment's fall with pressure was within 12% of the measured one in two of them, but three times too small in YFe₂, and in 29 crystals whose d ln m/d ln V was 1 or more, another meta-GGA found no magnetic order in half, and typically differed by a factor of two in the rest."}, "caution": "The crystal's structure or ground state is in some doubt; see the notes after the results.", "structure": {"cell": {"a": 9.282, "c": 3.242}, "sites": [["V", "2a", 0, 0, 0], ["V", "8h", 0.3078, 0.3763, 0], ["As", "8h", 0.0585, 0.2814, 0]], "relaxed_in": "r²SCAN", "starting_structure": "a calculated one from the Open Quantum Materials Database"}, "values": {"log_moment_slope_with_log_volume": 23.7, "hydrostatic_bulk_modulus_GPa": 91.0}, "ground_state": {"method": "r²SCAN", "program": "dft", "energy_above_hull_meV_per_atom": 36, "magnetic_order": "antiferromagnetic", "kind_of_order_is_decided_in_this_method": false}, "notes_on_the_results": {"notes": ["With 0.5% less and more volume (steps of 0.005 in ln V), and the shape and atoms relaxed, in the same magnetic order, the pressure changes by +0.463 and −0.447 GPa, which is a bulk modulus of 91.0 GPa. Each 1% of volume changes a by 0.32% and c by 0.36%.", "The integral of the spin density's size, which is 0.24 μB per atom, changes by −12.25% when squeezed and by +11.42% when stretched, so d ln m/d ln V is 23.67.", "The usual steps of 2%, with a looser tolerance on the forces, were set aside, since a cell's spin density had fallen by over half, or doubled. That may be the crystal's own response, in which case these results hold only for small changes of volume, or it may be numerical, as where a run ends in a higher electronic state.", "The three cells that give the values were all relaxed in the DFT code. The run times, inputs and messages also cover those of the larger steps.", "The remaining notes are on the crystal's structure and ground state.", "The magnetic order is undecided, since the lowest states are too close to rank with confidence. DFT often gives a metal weak moments that the real one lacks, so this one's may not be real."]}, "run_times": {"this_property": ["r²SCAN relaxation in a fixed cell, 11 runs (9 atoms, 648 k-points, spin-polarised): from 47 s (1 step) to 2.7 min (4 steps) on 16 vCPUs (AMD EPYC), summing to 21 min.", "r²SCAN relaxation in a fixed cell, 5 runs (9 atoms, 648 k-points, spin-polarised): from 79 s to 4.8 min (both of those: 2 steps) on 16 vCPUs (Intel Xeon), summing to 12 min.", "Together these used 8.9 vCPU-hours."]}}